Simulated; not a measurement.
{"film": "amorphous Ga–Zn oxide (Ga:Zn = 1:1)", "defect": "an oxygen vacancy", "method": "Plane-wave PAW DFT in VASP 6.6.1, with the potentials In_d, Ga_d_GW, Zn, O and H, at 450 eV, in a periodic amorphous cell of about 72 metal atoms, made self-consistent at the one k-point (¼, ¼, ¼). Each run begins with a rough one in PBEsol, which in a charged cell gives a BRMIX warning, as it starts from neutral atoms. Every run is a single point at a structure that r²SCAN relaxed in our DFT code, in a cell that a learned potential had quenched. A defect's structure is a minimum from a search about one site. It needn't be the lowest there, nor its charge the stable one. The cell has one defect for about 100 O, and a uniform background cancels any charge. Its O are matched to the perfect film's by the least movement, which also names any vacant site, and a distance from the defect is from the nearest of that site and its H. r²SCAN and LAK are meta-GGAs, and HSE06 is a screened hybrid. A shift is a core electron's binding energy, as XPS sees it, less its element's mean in the perfect cell. An initial-state shift has no hole, and is that of the depth of r²SCAN's 1s level, for the metals too. A shift with the hole comes from the cost in total energy of taking an electron from one atom's O 1s, In 3d, Ga 2p or Zn 2p shell and out of the cell, while the valence electrons relax, without spin, and the atoms and the other core electrons are held. That cost less the 1s level's depth is set against its mean over eight O, or two atoms of that metal, drawn at random from the perfect cell, and the difference is added to the initial-state shift. A defect's cell is aligned with the perfect one on the levels of the half of the atoms that lie furthest from the defect. The atoms described are any hydroxyl's O, the nearest metal to any H on metal and, where electrons are trapped, the nearby metal or pair of metals whose spheres gain most s electrons in r²SCAN. Beside an H, those must also match the metals that hold the electrons in our DFT code. If that leaves no O or no metal, the most changed one is added, which is that within 4 Å whose 1s level the defect moves most, up or down. In, Ga and Zn count as bonded to O within 2.65, 2.35 and 2.5 Å, and to H within 2.45, 2.2 and 2.25, and H to O within 1.3.", "film's_making": "The film is modelled by 8 cubic, periodic and stoichiometric cells of 162 atoms, with no surface and no hydrogen of their own. A learned potential cooled each from a melt, at 10 K/ps from 1,900 to 700 K, at no pressure. r²SCAN relaxed the cells to zero pressure, though a cube keeps a shear stress of about 1 GPa, and aged them: it put a vacancy (neutral, and +2) or a proton at each O, or a hydride beside each metal atom, relaxed, undid that and relaxed again, and kept any form that was over 0.04 eV lower with no O–O or metal–metal bond. A wider search can still find lower ones. A sputtered or ALD film isn't made so, and its structure may differ.", "known_errors": "An initial-state shift can have the wrong sign beside a defect: in our first 450 or so defects, r²SCAN's hole added 0.4 to 1.0 eV at a hydroxyl, and took 0.3 to 1.0 eV from a metal with trapped electrons, 0.2 ± 0.1 from a hydride's metal and 0.1 ± 0.2 from an O beside a vacancy. Beside a charged defect that was alone, with no free carriers, the shifts would be roughly 0.2 eV higher for each positive charge and lower for each negative one, which can be 100% of them, and that isn't added. The few drawn atoms leave the zero of the shifts with a hole unsure by about 0.04 eV, or 8% of a shift of 0.5 eV. In five defects' cells, a cutoff of 600 eV or four k-points moved r²SCAN's shifts by at most 0.01 eV, or 2% of their mean size. Between gases, such shifts were within about 5% of those of PySCF with all electrons, though each metal had only two or three gases. No larger cell was tried, and no second code has repeated a film.", "lab_check": "Against hydroxyls' measured O 1s shifts in eight crystalline hydroxides and oxyhydroxides, r²SCAN's were 14% (0.16 eV) off on average, mostly too small, which passes our bar of 25%. LAK's and HSE06's were 12% off. In amorphous InGaZnO₄, ZnGa₂O₄ and ZnAl₂O₄, seven separations of O 1s from a metal's line, less the same in that metal's own oxide, were 92% (0.23 eV) off in r²SCAN, which misses that bar, though the sources themselves scatter by 0.1 to 0.3 eV. The shifts of metal–metal bonds in GaSe and InSe had the right sign and were 33% too small, but are too few for a test. No shift at a vacancy or a hydride was checked.", "series": "XPS shifts: oxygen vacancies in amorphous Ga–Zn oxide (Ga:Zn = 1:1)", "cell": {"name": "cell 1, site 118", "atoms_with_no_defect": "Ga36 Zn36 O90", "side_Å": 12.61, "film's_density_g/cm³": 5.17}, "charge": "+2", "metals_about_the_vacant_site_in_the_perfect_film": "Ga2Zn", "atoms_within_4_Å_of_the_defect_or_described_below,_by_their_numbers_in_this_cell,_xyz_in_Å": "the vacant site: 0.00 0.00 0.00; Zn 49: -1.14 1.83 -1.55; Ga 33: -0.40 -2.56 -0.76; O 86: -1.41 -2.34 0.78; O 152: -2.74 0.99 -0.85; O 96: -1.57 -1.73 -2.01; O 159: 1.40 -2.46 -1.29; O 146: -0.41 2.15 2.25; Ga 19: 0.71 0.91 2.92; O 114: 2.32 0.75 2.00; O 95: -0.44 0.80 -3.10; O 145: 2.33 0.11 -2.31; O 85: -0.23 -0.65 3.22; O 141: -0.50 3.30 -0.57; Zn 48: -3.14 -0.63 -1.77; Ga 26: 3.00 -1.53 -1.72; Zn 47: -2.18 -0.92 3.06; Ga 35: -0.54 3.66 1.18; Ga 0: 1.15 0.08 -3.72; Zn 54: -3.61 1.33 0.80", "atoms": [{"line": "O 1s of atom 114", "is": "the most changed O within 4 Å", "neighbours_(and_how_many_O_each_metal_has)": "Ga at 1.86 Å (4 O), Ga at 1.89 Å (4 O), Zn at 1.96 Å (4 O)", "from_the_defect_Å": 3.16, "in_the_perfect_film": "Ga at 1.86 Å (4 O), Ga at 1.87 Å (4 O), Zn at 1.96 Å (4 O)", "moved_from_there_Å": 0.11, "initial-state_shift_in_r²SCAN_eV": 0.66, "of_which_the_change_from_the_perfect_film_eV": 0.27, "shift_with_the_hole_eV": {"r²SCAN": 0.68, "LAK": 0.71, "HSE06": 0.74}}, {"line": "Zn 2p of atom 49", "is": "the most changed metal within 4 Å", "neighbours": "O at 1.88, 1.94, 1.99 and 2.17 Å; nearest metal Zn at 2.91 Å", "from_the_defect_Å": 2.65, "in_the_perfect_film": "O at 1.93, 1.98, 1.98 and 2.03 Å; nearest metal Zn at 3.17 Å", "moved_from_there_Å": 0.67, "initial-state_shift_in_r²SCAN_eV": 0.23, "of_which_the_change_from_the_perfect_film_eV": 0.42, "shift_with_the_hole_eV": {"r²SCAN": 0.21, "LAK": 0.21, "HSE06": 0.21}}], "other_atoms_within_4_Å": {"columns": "the atom (and its neighbours), its distance from the defect in Å, its initial-state shift in r²SCAN, and the change in that from the perfect film, in eV", "rows": ["Ga 33 (4 O) 2.70 0.68 0.37", "O 86 (Ga2Zn) 2.84 0.39 0.24", "O 152 (Zn4) 3.04 -0.19 0.00", "O 96 (Ga2Zn) 3.08 0.12 0.01", "O 159 (Ga3) 3.10 0.13 -0.01", "O 146 (Ga3) 3.14 0.18 -0.07", "Ga 19 (4 O) 3.14 0.30 0.11", "O 95 (Ga2Zn) 3.24 0.40 0.06", "O 145 (Ga2Zn) 3.28 0.50 0.12", "O 85 (Ga2Zn) 3.29 0.30 0.08", "O 141 (GaZn2) 3.39 -0.10 0.21", "Zn 48 (4 O) 3.66 0.12 -0.06", "Ga 26 (4 O) 3.78 0.37 0.10", "Zn 47 (4 O) 3.86 0.15 0.08", "Ga 35 (4 O) 3.88 -0.22 0.17", "Ga 0 (4 O) 3.90 0.40 0.01", "Zn 54 (5 O) 3.93 -0.31 -0.13"]}, "initial-state_shifts_in_r²SCAN_of_the_cell's_89_O": {"mean_change_from_the_perfect_film_of_the_10_within_4_Å_eV": 0.09, "greatest_eV": {"here": 0.82, "at_the_same_sites_in_the_perfect_film": 0.81}, "number_over_+0.8_eV": {"here": 1, "at_the_same_sites_in_the_perfect_film": 1}}, "rough_addition_to_the_shifts_beside_the_defect_if_it_were_alone,_with_no_background_or_free_carriers,_as_a_point_charge_in_the_film's_calculated_static_permittivity_eV": 0.49, "mean_seconds_for_one_hole_on_16_vCPUs,_with_the_last_two_starting_from_r²SCAN's_orbitals": {"the start in PBEsol": 224, "r²SCAN": 288, "LAK": 300, "HSE06": 2486}, "run_times": ["r²SCAN ground state, with core levels and field gradients, in VASP, 2 runs (161 to 162 atoms): 657 to 800 s each on 16 vCPUs (AMD EPYC).", "single points with a core hole in r²SCAN, then LAK, then HSE06, in VASP, 2 runs (161 atoms): 2,692 to 3,909 s each on 16 vCPUs (AMD EPYC).", "LAK ground state, with core levels and field gradients, in VASP (161 atoms): 766 s on 16 vCPUs (AMD EPYC).", "HSE06 ground state, with core levels and field gradients, in VASP (161 atoms): 2,818 s on 16 vCPUs (Intel Xeon)."]}